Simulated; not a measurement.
{"material": "amorphous Ta₀.₆Si₀.₄O₂.₃ on GaN", "family": "amorphous insulators on GaN and silicon carbide", "design": {"channel": "GaN", "host": "Ta", "guest": "Si", "share": 0.4, "nitrogen": 0}, "what": "one periodic stack of amorphous Ta₀.₆Si₀.₄O₂.₃ and GaN(0001), with two interfaces", "formula": "Ga120Ta20H18N120O85Si13", "method": "Quenched from the melt with the learned potential PET-MAD, and partly relaxed in r²SCAN with the channel's inner planes held. The barriers use this stack's line-up, HSE06 edges for the channel, and dielectric-dependent PBE0 edges for the vibrating glass. The channel is two mirrored halves, whose backs are capped with hydrogen and face each other across a gap.", "check_against_measurements": {"summary": "Barriers for holes were compared with 18 photoemission values from three groups, mostly of simple oxides on GaN. A change of insulator within one group's values was 0.63 eV off, against 1.03 eV for predicting no change, but among the metal oxides alone it was hardly better than predicting no change. Barriers for electrons failed the same check (1.6 eV off, no better than no change), and oxynitrides, the interface's own dipole and the other properties are unchecked.", "properties": {"barrier for holes": {"bar": "missed, with an error in a change of 0.63 eV, where 0.5 was allowed and predicting no change gives 1.03", "least_change_taken_as_resolved": "0.65 eV"}}, "failed": {"barrier for electrons": "an error in a change of 1.63 eV, against a bar of 0.50 and 1.60 for predicting no change"}}, "known_limit": "Against 12 measured cases on GaN and SiC, ten of this method's conduction edges were within about 0.8 eV, as often high as low. MgO's was about 3 eV too low, and that of an oxide of Al and Ti 1.5 eV too high. So a change in the barrier for electrons between insulators was no better than predicting none.", "caveats": ["By our own rule, a cell is partly crystallised if its cations' strongest Bragg peak is over half a perfect crystal's. Glassy ones have 0.15 to 0.4 of it, and some lie between.", "The hybrid's gaps of these glasses can miss those of real films by about 2 eV either way. Silica's is 9.9 eV against a measured 8.9 (Afanas'ev and Stesmans, 2000), and MgO's barriers on GaN are 2.3 eV for holes and 0.1 for electrons, against a measured 1.2 and 2.8 (Supardan and colleagues, 2019)."], "against_photoemission": "This very pair wasn't compared. In the check's Ta₂O₅ on GaN, the insulator's conduction edge over the channel's valence edge is 0.78 eV above one group's measured value, and the barrier for holes is 0.44 eV above one group's measured value. This design may miss by another amount.", "quench_ps": 13.8, "partly_crystallised": false, "strongest_bragg_peak_of_the_cations": 0.237, "barriers_ev": {"electrons": 1.652, "holes": 1.572}, "r2scan_gap_at_one_k_point_ev": 2.364, "largest_force_left_ev_angstrom": 0.369, "structure_from_learned_potential": {"lattice_angstrom": [[9.567, 5.524, 0.0], [-9.567, 5.524, 0.0], [0.0, 0.0, 47.691]], "sites_fractional": [["Ga", 0.9969, 0.5124, 0.5887], ["Ga", 0.1696, 0.8362, 0.5867], ["Ga", 0.9974, 0.0033, 0.5886], ["Ga", 0.1657, 0.34, 0.5878], ["Ga", 0.3293, 0.6669, 0.5857], ["Ga", 0.3286, 0.1659, 0.5871], ["Ga", 0.4995, 0.4995, 0.5848], ["Ga", 0.6631, 0.834, 0.586], ["Ga", 0.5035, 0.0047, 0.5914], ["Ga", 0.6624, 0.3337, 0.5861], ["Ga", 0.8316, 0.6663, 0.5902], ["Ga", 0.8358, 0.1735, 0.59], ["N", 0.1645, 0.6703, 0.5732], ["N", 0.3376, 0.0033, 0.575], ["N", 0.164, 0.1695, 0.5747], ["N", 0.333, 0.5016, 0.5738], ["N", 0.4966, 0.8371, 0.5751], ["N", 0.4935, 0.3293, 0.5733], ["N", 0.669, 0.6696, 0.5738], ["N", 0.8311, 0.0034, 0.5753], ["N", 0.6681, 0.1676, 0.5755], ["N", 0.8262, 0.5014, 0.5742], ["N", 0.9984, 0.8353, 0.5763], ["N", 0.9988, 0.3436, 0.5756], ["Ga", 0.1656, 0.6666, 0.5331], ["Ga", 0.3349, 0.0005, 0.5341], ["Ga", 0.1665, 0.167, 0.5339], ["Ga", 0.3328, 0.4997, 0.5332], ["Ga", 0.4994, 0.8346, 0.5339], ["Ga", 0.499, 0.3322, 0.533], ["Ga", 0.6682, 0.6672, 0.5335], ["Ga", 0.8335, 0.0011, 0.5341], ["Ga", 0.6669, 0.1659, 0.5344], ["Ga", 0.8327, 0.5007, 0.5338], ["Ga", 0.9991, 0.8332, 0.5345], ["Ga", 0.9994, 0.3349, 0.5345], ["N", 0.0, 0.5, 0.5204], ["N", 0.1667, 0.8333, 0.5204], ["N", 0.0, 0.0, 0.5204], ["N", 0.1667, 0.3333, 0.5204], ["N", 0.3333, 0.6667, 0.5204], ["N", 0.3333, 0.1667, 0.5204], ["N", 0.5, 0.5, 0.5204], ["N", 0.6667, 0.8333, 0.5204], ["N", 0.5, 0.0, 0.5204], ["N", 0.6667, 0.3333, 0.5204], ["N", 0.8333, 0.6667, 0.5204], ["N", 0.8333, 0.1667, 0.5204], ["Ga", 0.0, 0.5, 0.4794], ["Ga", 0.1667, 0.8333, 0.4794], ["Ga", 0.0, 0.0, 0.4794], ["Ga", 0.1667, 0.3333, 0.4794], ["Ga", 0.3333, 0.6667, 0.4794], ["Ga", 0.3333, 0.1667, 0.4794], ["Ga", 0.5, 0.5, 0.4794], ["Ga", 0.6667, 0.8333, 0.4794], ["Ga", 0.5, 0.0, 0.4794], ["Ga", 0.6667, 0.3333, 0.4794], ["Ga", 0.8333, 0.6667, 0.4794], ["Ga", 0.8333, 0.1667, 0.4794], ["N", 0.1667, 0.6667, 0.466], ["N", 0.3333, 1.0, 0.466], ["N", 0.1667, 0.1667, 0.466], ["N", 0.3333, 0.5, 0.466], ["N", 0.5, 0.8333, 0.466], ["N", 0.5, 0.3333, 0.466], ["N", 0.6667, 0.6667, 0.466], ["N", 0.8333, 1.0, 0.466], ["N", 0.6667, 0.1667, 0.466], ["N", 0.8333, 0.5, 0.466], ["N", 0.0, 0.8333, 0.466], ["N", 1.0, 0.3333, 0.466], ["Ga", 0.1667, 0.6667, 0.4249], ["Ga", 0.3333, 1.0, 0.4249], ["Ga", 0.1667, 0.1667, 0.4249], ["Ga", 0.3333, 0.5, 0.4249], ["Ga", 0.5, 0.8333, 0.4249], ["Ga", 0.5, 0.3333, 0.4249], ["Ga", 0.6667, 0.6667, 0.4249], ["Ga", 0.8333, 1.0, 0.4249], ["Ga", 0.6667, 0.1667, 0.4249], ["Ga", 0.8333, 0.5, 0.4249], ["Ga", 0.0, 0.8333, 0.4249], ["Ga", 1.0, 0.3333, 0.4249], ["N", 0.0, 0.5, 0.4115], ["N", 0.1667, 0.8333, 0.4115], ["N", 0.0, 0.0, 0.4115], ["N", 0.1667, 0.3333, 0.4115], ["N", 0.3333, 0.6667, 0.4115], ["N", 0.3333, 0.1667, 0.4115], ["N", 0.5, 0.5, 0.4115], ["N", 0.6667, 0.8333, 0.4115], ["N", 0.5, 0.0, 0.4115], ["N", 0.6667, 0.3333, 0.4115], ["N", 0.8333, 0.6667, 0.4115], ["N", 0.8333, 0.1667, 0.4115], ["Ga", 0.0, 0.5, 0.3705], ["Ga", 0.1667, 0.8333, 0.3705], ["Ga", 0.0, 0.0, 0.3705], ["Ga", 0.1667, 0.3333, 0.3705], ["Ga", 0.3333, 0.6667, 0.3705], ["Ga", 0.3333, 0.1667, 0.3705], ["Ga", 0.5, 0.5, 0.3705], ["Ga", 0.6667, 0.8333, 0.3705], ["Ga", 0.5, 0.0, 0.3705], ["Ga", 0.6667, 0.3333, 0.3705], ["Ga", 0.8333, 0.6667, 0.3705], ["Ga", 0.8333, 0.1667, 0.3705], ["N", 0.1667, 0.6667, 0.3571], ["N", 0.3333, 1.0, 0.3571], ["N", 0.1667, 0.1667, 0.3571], ["N", 0.3333, 0.5, 0.3571], ["N", 0.5, 0.8333, 0.3571], ["N", 0.5, 0.3333, 0.3571], ["N", 0.6667, 0.6667, 0.3571], ["N", 0.8333, 1.0, 0.3571], ["N", 0.6667, 0.1667, 0.3571], ["N", 0.8333, 0.5, 0.3571], ["N", 0.0, 0.8333, 0.3571], ["N", 1.0, 0.3333, 0.3571], ["H", 0.3333, 1.0, 0.3357], ["H", 0.1667, 0.1667, 0.3357], ["H", 0.3333, 0.5, 0.3357], ["H", 0.5, 0.8333, 0.3357], ["H", 0.6667, 0.6667, 0.3357], ["H", 0.6667, 0.1667, 0.3357], ["H", 0.8333, 0.5, 0.3357], ["H", 0.0, 0.8333, 0.3357], ["H", 1.0, 0.3333, 0.3357], ["Ga", 0.9996, 0.4984, 0.9985], ["Ga", 0.1628, 0.8339, 0.9966], ["Ga", 0.0017, 0.0053, 0.0008], ["Ga", 0.1693, 0.3363, 0.0014], ["Ga", 0.3412, 0.6724, 0.998], ["Ga", 0.332, 0.1652, 0.0011], ["Ga", 0.5027, 0.5039, 0.0006], ["Ga", 0.6706, 0.8398, 0.0005], ["Ga", 0.4998, 0.9995, 0.0003], ["Ga", 0.665, 0.3334, 0.0024], ["Ga", 0.8319, 0.6675, 0.0002], ["Ga", 0.8343, 0.1688, 0.0022], ["N", 0.1675, 0.6676, 0.0106], ["N", 0.3295, 0.9972, 0.0128], ["N", 0.1687, 0.1693, 0.0145], ["N", 0.3374, 0.5062, 0.0135], ["N", 0.5029, 0.8359, 0.0142], ["N", 0.4991, 0.3345, 0.0139], ["N", 0.6668, 0.6701, 0.0135], ["N", 0.8356, 0.0043, 0.0154], ["N", 0.6656, 0.1667, 0.0142], ["N", 0.8351, 0.5014, 0.0135], ["N", 0.9989, 0.8347, 0.0126], ["N", 0.0022, 0.3359, 0.0137], ["Ga", 0.1673, 0.6672, 0.0528], ["Ga", 0.3322, 0.9989, 0.0539], ["Ga", 0.1667, 0.1669, 0.0548], ["Ga", 0.3344, 0.5018, 0.0542], ["Ga", 0.5004, 0.8333, 0.0544], ["Ga", 0.4995, 0.3335, 0.0547], ["Ga", 0.6667, 0.6675, 0.0544], ["Ga", 0.8336, 0.0002, 0.0552], ["Ga", 0.6662, 0.1658, 0.0548], ["Ga", 0.8344, 0.5006, 0.0543], ["Ga", 0.0004, 0.8337, 0.0538], ["Ga", 0.0006, 0.334, 0.0545], ["N", 0.0, 0.5, 0.0679], ["N", 0.1667, 0.8333, 0.0679], ["N", 0.0, 0.0, 0.0679], ["N", 0.1667, 0.3333, 0.0679], ["N", 0.3333, 0.6667, 0.0679], ["N", 0.3333, 0.1667, 0.0679], ["N", 0.5, 0.5, 0.0679], ["N", 0.6667, 0.8333, 0.0679], ["N", 0.5, 0.0, 0.0679], ["N", 0.6667, 0.3333, 0.0679], ["N", 0.8333, 0.6667, 0.0679], ["N", 0.8333, 0.1667, 0.0679], ["Ga", 0.0, 0.5, 0.1089], ["Ga", 0.1667, 0.8333, 0.1089], ["Ga", 0.0, 0.0, 0.1089], ["Ga", 0.1667, 0.3333, 0.1089], ["Ga", 0.3333, 0.6667, 0.1089], ["Ga", 0.3333, 0.1667, 0.1089], ["Ga", 0.5, 0.5, 0.1089], ["Ga", 0.6667, 0.8333, 0.1089], ["Ga", 0.5, 0.0, 0.1089], ["Ga", 0.6667, 0.3333, 0.1089], ["Ga", 0.8333, 0.6667, 0.1089], ["Ga", 0.8333, 0.1667, 0.1089], ["N", 0.1667, 0.6667, 0.1223], ["N", 0.3333, 1.0, 0.1223], ["N", 0.1667, 0.1667, 0.1223], ["N", 0.3333, 0.5, 0.1223], ["N", 0.5, 0.8333, 0.1223], ["N", 0.5, 0.3333, 0.1223], ["N", 0.6667, 0.6667, 0.1223], ["N", 0.8333, 1.0, 0.1223], ["N", 0.6667, 0.1667, 0.1223], ["N", 0.8333, 0.5, 0.1223], ["N", 0.0, 0.8333, 0.1223], ["N", 1.0, 0.3333, 0.1223], ["Ga", 0.1667, 0.6667, 0.1634], ["Ga", 0.3333, 1.0, 0.1634], ["Ga", 0.1667, 0.1667, 0.1634], ["Ga", 0.3333, 0.5, 0.1634], ["Ga", 0.5, 0.8333, 0.1634], ["Ga", 0.5, 0.3333, 0.1634], ["Ga", 0.6667, 0.6667, 0.1634], ["Ga", 0.8333, 1.0, 0.1634], ["Ga", 0.6667, 0.1667, 0.1634], ["Ga", 0.8333, 0.5, 0.1634], ["Ga", 0.0, 0.8333, 0.1634], ["Ga", 1.0, 0.3333, 0.1634], ["N", 0.0, 0.5, 0.1768], ["N", 0.1667, 0.8333, 0.1768], ["N", 0.0, 0.0, 0.1768], ["N", 0.1667, 0.3333, 0.1768], ["N", 0.3333, 0.6667, 0.1768], ["N", 0.3333, 0.1667, 0.1768], ["N", 0.5, 0.5, 0.1768], ["N", 0.6667, 0.8333, 0.1768], ["N", 0.5, 0.0, 0.1768], ["N", 0.6667, 0.3333, 0.1768], ["N", 0.8333, 0.6667, 0.1768], ["N", 0.8333, 0.1667, 0.1768], ["Ga", 0.0, 0.5, 0.2178], ["Ga", 0.1667, 0.8333, 0.2178], ["Ga", 0.0, 0.0, 0.2178], ["Ga", 0.1667, 0.3333, 0.2178], ["Ga", 0.3333, 0.6667, 0.2178], ["Ga", 0.3333, 0.1667, 0.2178], ["Ga", 0.5, 0.5, 0.2178], ["Ga", 0.6667, 0.8333, 0.2178], ["Ga", 0.5, 0.0, 0.2178], ["Ga", 0.6667, 0.3333, 0.2178], ["Ga", 0.8333, 0.6667, 0.2178], ["Ga", 0.8333, 0.1667, 0.2178], ["N", 0.1667, 0.6667, 0.2313], ["N", 0.3333, 1.0, 0.2313], ["N", 0.1667, 0.1667, 0.2313], ["N", 0.3333, 0.5, 0.2313], ["N", 0.5, 0.8333, 0.2313], ["N", 0.5, 0.3333, 0.2313], ["N", 0.6667, 0.6667, 0.2313], ["N", 0.8333, 1.0, 0.2313], ["N", 0.6667, 0.1667, 0.2313], ["N", 0.8333, 0.5, 0.2313], ["N", 0.0, 0.8333, 0.2313], ["N", 1.0, 0.3333, 0.2313], ["H", 0.3333, 1.0, 0.2526], ["H", 0.1667, 0.1667, 0.2526], ["H", 0.3333, 0.5, 0.2526], ["H", 0.5, 0.8333, 0.2526], ["H", 0.6667, 0.6667, 0.2526], ["H", 0.6667, 0.1667, 0.2526], ["H", 0.8333, 0.5, 0.2526], ["H", 0.0, 0.8333, 0.2526], ["H", 1.0, 0.3333, 0.2526], ["O", 0.0081, 0.8309, 0.7291], ["Ta", 0.0207, 0.1835, 0.6471], ["Ta", 0.6714, 0.5342, 0.9337], ["O", 0.7243, 0.3892, 0.763], ["Ta", 0.6288, 0.6578, 0.6441], ["O", 0.527, 0.0252, 0.6301], ["O", 0.2366, 0.2835, 0.9092], ["O", 0.7798, 0.4605, 0.9187], ["O", 0.4054, 0.4871, 0.8633], ["O", 0.7542, 0.6083, 0.7354], ["O", 0.3215, 0.1401, 0.6273], ["Ta", 0.5113, 0.2439, 0.6525], ["O", 0.4842, 0.9854, 0.9625], ["O", 0.2814, 0.6421, 0.7855], ["Ta", 0.9217, 0.1291, 0.7239], ["Si", 0.1941, 0.0572, 0.835], ["Ta", 0.6952, 0.0322, 0.8233], ["O", 0.1906, 0.4541, 0.6803], ["O", 0.8153, 0.6903, 0.6305], ["O", 0.7172, 0.6495, 0.8554], ["O", 0.4354, 0.584, 0.6635], ["O", 0.5132, 0.9889, 0.712], ["O", 0.986, 0.585, 0.7311], ["O", 0.6956, 0.6754, 0.9092], ["O", 0.9355, 0.1027, 0.7673], ["Si", 0.7573, 0.7635, 0.8796], ["O", 0.5309, 0.7617, 0.7135], ["O", 0.9613, 0.4501, 0.9605], ["O", 0.2019, 0.0505, 0.7607], ["O", 0.158, 0.4689, 0.7403], ["O", 0.8221, 0.9733, 0.8141], ["O", 0.8047, 0.9334, 0.7198], ["O", 0.9375, 0.162, 0.6848], ["Ta", 0.469, 0.721, 0.7889], ["O", 0.0933, 0.0903, 0.8131], ["O", 0.5243, 0.4974, 0.6225], ["O", 0.7488, 0.1971, 0.9107], ["O", 0.5276, 0.6117, 0.766], ["O", 0.6345, 0.3283, 0.624], ["O", 0.6273, 0.2062, 0.6746], ["Ta", 0.1419, 0.6253, 0.7554], ["O", 0.3878, 0.7077, 0.9607], ["O", 0.8477, 0.0247, 0.9182], ["Si", 0.0784, 0.8878, 0.7601], ["Si", 0.234, 0.9913, 0.6468], ["O", 0.181, 0.9787, 0.9087], ["O", 0.5313, 0.8708, 0.7611], ["O", 0.2442, 0.174, 0.8592], ["Ta", 0.9977, 0.7092, 0.6526], ["O", 0.8427, 0.2395, 0.735], ["O", 0.4936, 0.3783, 0.9155], ["O", 0.9925, 0.0447, 0.9639], ["Ta", 0.8336, 0.318, 0.7699], ["O", 0.1157, 0.2188, 0.7253], ["O", 0.6976, 0.0919, 0.8594], ["O", 0.1175, 0.6544, 0.6689], ["Si", 0.847, 0.0236, 0.9525], ["O", 0.8716, 0.1838, 0.6278], ["O", 0.2297, 0.3209, 0.773], ["O", 0.301, 0.825, 0.9234], ["O", 0.5045, 0.4841, 0.9609], ["Ta", 0.3299, 0.3977, 0.6827], ["O", 0.7119, 0.8819, 0.9634], ["Si", 0.68, 0.8406, 0.6978], ["Ta", 0.2714, 0.6291, 0.6604], ["O", 0.3166, 0.0869, 0.8129], ["O", 0.3661, 0.0469, 0.6685], ["O", 0.6297, 0.7978, 0.6243], ["O", 0.7428, 0.1851, 0.7997], ["O", 0.8282, 0.1617, 0.9621], ["O", 0.3179, 0.1738, 0.9624], ["O", 0.6566, 0.312, 0.9634], ["Ta", 0.3805, 0.3282, 0.8799], ["O", 0.1559, 0.3355, 0.6261], ["O", 0.2079, 0.3643, 0.9638], ["O", 0.7892, 0.6317, 0.9628], ["O", 0.1212, 0.825, 0.959], ["O", 0.3582, 0.4216, 0.7218], ["O", 0.4962, 0.38, 0.673], ["Ta", 0.7, 0.0139, 0.8971], ["O", 0.2771, 0.6294, 0.6224], ["O", 0.5478, 0.8938, 0.9178], ["O", 0.1886, 0.8567, 0.6257], ["O", 0.1279, 0.7799, 0.771], ["Si", 0.4653, 0.8474, 0.7297], ["O", 0.4714, 0.3154, 0.7599], ["Ta", 0.5409, 0.0021, 0.6707], ["O", 0.9962, 0.4685, 0.7813], ["Si", 0.9536, 0.0143, 0.7923], ["O", 0.129, 0.9099, 0.8519], ["O", 0.2967, 0.7486, 0.7318], ["O", 0.0881, 0.9075, 0.6642], ["Si", 0.4294, 0.8485, 0.9433], ["O", 0.4131, 0.3619, 0.8114], ["Si", 0.9072, 0.6676, 0.72], ["Ta", 0.8003, 0.3277, 0.9411], ["O", 0.9227, 0.8667, 0.8825], ["O", 0.8886, 0.6469, 0.686], ["O", 0.0069, 0.0326, 0.6271], ["Si", 0.1648, 0.8395, 0.9267], ["O", 0.3936, 0.8122, 0.6698], ["O", 0.9766, 0.5893, 0.6219], ["O", 0.6955, 0.8664, 0.8733], ["O", 0.6793, 0.5417, 0.8008], ["Si", 0.2181, 0.3651, 0.7416], ["Ta", 0.3193, 0.2182, 0.7845], ["Ta", 0.6217, 0.5058, 0.7641], ["O", 0.9517, 0.8766, 0.7802], ["Si", 0.071, 0.8744, 0.8844], ["O", 0.0528, 0.7362, 0.9016], ["Ta", 0.5576, 0.5119, 0.8345], ["Ta", 0.3256, 0.3227, 0.944], ["O", 0.6787, 0.9506, 0.6746], ["O", 0.5149, 0.6511, 0.8205], ["O", 0.2034, 0.2226, 0.6699], ["O", 0.5238, 0.8891, 0.8146], ["O", 0.7024, 0.7277, 0.681], ["O", 0.5413, 0.3598, 0.8588]]}, "structure_after_r2scan": {"lattice_angstrom": [[9.567, 5.524, 0.0], [-9.567, 5.524, 0.0], [0.0, 0.0, 47.691]], "sites_fractional": [["Ga", 0.9982, 0.5068, 0.5896], ["Ga", 0.1695, 0.8326, 0.5869], ["Ga", 0.9968, 0.9993, 0.589], ["Ga", 0.1662, 0.335, 0.5885], ["Ga", 0.3269, 0.6611, 0.586], ["Ga", 0.3277, 0.1601, 0.5878], ["Ga", 0.4994, 0.495, 0.5845], ["Ga", 0.6629, 0.8301, 0.5868], ["Ga", 0.5035, 0.0021, 0.5919], ["Ga", 0.6645, 0.3313, 0.5865], ["Ga", 0.8312, 0.6639, 0.5898], ["Ga", 0.8362, 0.1696, 0.5906], ["N", 0.1635, 0.6664, 0.5734], ["N", 0.3375, 0.9992, 0.5751], ["N", 0.1641, 0.1647, 0.575], ["N", 0.3329, 0.497, 0.5737], ["N", 0.4957, 0.8328, 0.5761], ["N", 0.4937, 0.3242, 0.5736], ["N", 0.6687, 0.6666, 0.5737], ["N", 0.8305, 0.9995, 0.5756], ["N", 0.6688, 0.1642, 0.5757], ["N", 0.8289, 0.4998, 0.5746], ["N", 0.9987, 0.8323, 0.5762], ["N", 0.9998, 0.3392, 0.576], ["Ga", 0.1653, 0.6662, 0.5333], ["Ga", 0.335, 0.0002, 0.5342], ["Ga", 0.1666, 0.1666, 0.5341], ["Ga", 0.3326, 0.499, 0.5332], ["Ga", 0.4993, 0.8343, 0.5343], ["Ga", 0.4989, 0.3313, 0.5332], ["Ga", 0.6682, 0.6672, 0.5334], ["Ga", 0.8334, 0.0008, 0.5344], ["Ga", 0.6671, 0.1655, 0.5346], ["Ga", 0.8331, 0.5006, 0.534], ["Ga", 0.9992, 0.833, 0.5345], ["Ga", 0.9996, 0.3345, 0.5348], ["N", 0.0, 0.5, 0.5204], ["N", 0.1667, 0.8333, 0.5204], ["N", 0.0, 0.0, 0.5204], ["N", 0.1667, 0.3333, 0.5204], ["N", 0.3333, 0.6667, 0.5204], ["N", 0.3333, 0.1667, 0.5204], ["N", 0.5, 0.5, 0.5204], ["N", 0.6667, 0.8333, 0.5204], ["N", 0.5, 0.0, 0.5204], ["N", 0.6667, 0.3333, 0.5204], ["N", 0.8333, 0.6667, 0.5204], ["N", 0.8333, 0.1667, 0.5204], ["Ga", 0.0, 0.5, 0.4794], ["Ga", 0.1667, 0.8333, 0.4794], ["Ga", 0.0, 0.0, 0.4794], ["Ga", 0.1667, 0.3333, 0.4794], ["Ga", 0.3333, 0.6667, 0.4794], ["Ga", 0.3333, 0.1667, 0.4794], ["Ga", 0.5, 0.5, 0.4794], ["Ga", 0.6667, 0.8333, 0.4794], ["Ga", 0.5, 0.0, 0.4794], ["Ga", 0.6667, 0.3333, 0.4794], ["Ga", 0.8333, 0.6667, 0.4794], ["Ga", 0.8333, 0.1667, 0.4794], ["N", 0.1667, 0.6667, 0.466], ["N", 0.3333, 1.0, 0.466], ["N", 0.1667, 0.1667, 0.466], ["N", 0.3333, 0.5, 0.466], ["N", 0.5, 0.8333, 0.466], ["N", 0.5, 0.3333, 0.466], ["N", 0.6667, 0.6667, 0.466], ["N", 0.8333, 1.0, 0.466], ["N", 0.6667, 0.1667, 0.466], ["N", 0.8333, 0.5, 0.466], ["N", 0.0, 0.8333, 0.466], ["N", 1.0, 0.3333, 0.466], ["Ga", 0.1667, 0.6667, 0.4249], ["Ga", 0.3333, 1.0, 0.4249], ["Ga", 0.1667, 0.1667, 0.4249], ["Ga", 0.3333, 0.5, 0.4249], ["Ga", 0.5, 0.8333, 0.4249], ["Ga", 0.5, 0.3333, 0.4249], ["Ga", 0.6667, 0.6667, 0.4249], ["Ga", 0.8333, 1.0, 0.4249], ["Ga", 0.6667, 0.1667, 0.4249], ["Ga", 0.8333, 0.5, 0.4249], ["Ga", 0.0, 0.8333, 0.4249], ["Ga", 1.0, 0.3333, 0.4249], ["N", 0.0, 0.5, 0.4115], ["N", 0.1667, 0.8333, 0.4115], ["N", 0.0, 0.0, 0.4115], ["N", 0.1667, 0.3333, 0.4115], ["N", 0.3333, 0.6667, 0.4115], ["N", 0.3333, 0.1667, 0.4115], ["N", 0.5, 0.5, 0.4115], ["N", 0.6667, 0.8333, 0.4115], ["N", 0.5, 0.0, 0.4115], ["N", 0.6667, 0.3333, 0.4115], ["N", 0.8333, 0.6667, 0.4115], ["N", 0.8333, 0.1667, 0.4115], ["Ga", 0.0, 0.5, 0.3705], ["Ga", 0.1667, 0.8333, 0.3705], ["Ga", 0.0, 0.0, 0.3705], ["Ga", 0.1667, 0.3333, 0.3705], ["Ga", 0.3333, 0.6667, 0.3705], ["Ga", 0.3333, 0.1667, 0.3705], ["Ga", 0.5, 0.5, 0.3705], ["Ga", 0.6667, 0.8333, 0.3705], ["Ga", 0.5, 0.0, 0.3705], ["Ga", 0.6667, 0.3333, 0.3705], ["Ga", 0.8333, 0.6667, 0.3705], ["Ga", 0.8333, 0.1667, 0.3705], ["N", 0.1667, 0.6667, 0.3571], ["N", 0.3333, 1.0, 0.3571], ["N", 0.1667, 0.1667, 0.3571], ["N", 0.3333, 0.5, 0.3571], ["N", 0.5, 0.8333, 0.3571], ["N", 0.5, 0.3333, 0.3571], ["N", 0.6667, 0.6667, 0.3571], ["N", 0.8333, 1.0, 0.3571], ["N", 0.6667, 0.1667, 0.3571], ["N", 0.8333, 0.5, 0.3571], ["N", 0.0, 0.8333, 0.3571], ["N", 1.0, 0.3333, 0.3571], ["H", 0.3333, 1.0, 0.3357], ["H", 0.1667, 0.1667, 0.3357], ["H", 0.3333, 0.5, 0.3357], ["H", 0.5, 0.8333, 0.3357], ["H", 0.6667, 0.6667, 0.3357], ["H", 0.6667, 0.1667, 0.3357], ["H", 0.8333, 0.5, 0.3357], ["H", 0.0, 0.8333, 0.3357], ["H", 1.0, 0.3333, 0.3357], ["Ga", 0.9989, 0.4984, 0.9989], ["Ga", 0.1624, 0.8343, 0.9973], ["Ga", 0.0008, 0.0049, 0.0003], ["Ga", 0.1701, 0.3366, 0.0008], ["Ga", 0.3404, 0.672, 0.9983], ["Ga", 0.3325, 0.1661, 0.0008], ["Ga", 0.5033, 0.5047, 0.0003], ["Ga", 0.6702, 0.8401, 0.0005], ["Ga", 0.4994, 0.999, 0.9998], ["Ga", 0.6651, 0.3331, 0.003], ["Ga", 0.8319, 0.6679, 0.0001], ["Ga", 0.8344, 0.1685, 0.0019], ["N", 0.1673, 0.6677, 0.0108], ["N", 0.3304, 0.9983, 0.0126], ["N", 0.1684, 0.1691, 0.014], ["N", 0.3375, 0.5058, 0.0134], ["N", 0.5027, 0.8359, 0.0141], ["N", 0.4992, 0.3353, 0.0138], ["N", 0.667, 0.6705, 0.0134], ["N", 0.8357, 0.0045, 0.0152], ["N", 0.6657, 0.1657, 0.0141], ["N", 0.8347, 0.5018, 0.0136], ["N", 0.9983, 0.8351, 0.0127], ["N", 0.0028, 0.3356, 0.0135], ["Ga", 0.1672, 0.6672, 0.0531], ["Ga", 0.3326, 0.9992, 0.0539], ["Ga", 0.1665, 0.1668, 0.0546], ["Ga", 0.3343, 0.5016, 0.0542], ["Ga", 0.5005, 0.8335, 0.0544], ["Ga", 0.4992, 0.3337, 0.0547], ["Ga", 0.6666, 0.6675, 0.0543], ["Ga", 0.8336, 0.0003, 0.0551], ["Ga", 0.6661, 0.1654, 0.0548], ["Ga", 0.8344, 0.5009, 0.0545], ["Ga", 0.0001, 0.8338, 0.0538], ["Ga", 0.0007, 0.3338, 0.0544], ["N", 0.0, 0.5, 0.0679], ["N", 0.1667, 0.8333, 0.0679], ["N", 0.0, 0.0, 0.0679], ["N", 0.1667, 0.3333, 0.0679], ["N", 0.3333, 0.6667, 0.0679], ["N", 0.3333, 0.1667, 0.0679], ["N", 0.5, 0.5, 0.0679], ["N", 0.6667, 0.8333, 0.0679], ["N", 0.5, 0.0, 0.0679], ["N", 0.6667, 0.3333, 0.0679], ["N", 0.8333, 0.6667, 0.0679], ["N", 0.8333, 0.1667, 0.0679], ["Ga", 0.0, 0.5, 0.1089], ["Ga", 0.1667, 0.8333, 0.1089], ["Ga", 0.0, 0.0, 0.1089], ["Ga", 0.1667, 0.3333, 0.1089], ["Ga", 0.3333, 0.6667, 0.1089], ["Ga", 0.3333, 0.1667, 0.1089], ["Ga", 0.5, 0.5, 0.1089], ["Ga", 0.6667, 0.8333, 0.1089], ["Ga", 0.5, 0.0, 0.1089], ["Ga", 0.6667, 0.3333, 0.1089], ["Ga", 0.8333, 0.6667, 0.1089], ["Ga", 0.8333, 0.1667, 0.1089], ["N", 0.1667, 0.6667, 0.1223], ["N", 0.3333, 1.0, 0.1223], ["N", 0.1667, 0.1667, 0.1223], ["N", 0.3333, 0.5, 0.1223], ["N", 0.5, 0.8333, 0.1223], ["N", 0.5, 0.3333, 0.1223], ["N", 0.6667, 0.6667, 0.1223], ["N", 0.8333, 1.0, 0.1223], ["N", 0.6667, 0.1667, 0.1223], ["N", 0.8333, 0.5, 0.1223], ["N", 0.0, 0.8333, 0.1223], ["N", 1.0, 0.3333, 0.1223], ["Ga", 0.1667, 0.6667, 0.1634], ["Ga", 0.3333, 1.0, 0.1634], ["Ga", 0.1667, 0.1667, 0.1634], ["Ga", 0.3333, 0.5, 0.1634], ["Ga", 0.5, 0.8333, 0.1634], ["Ga", 0.5, 0.3333, 0.1634], ["Ga", 0.6667, 0.6667, 0.1634], ["Ga", 0.8333, 1.0, 0.1634], ["Ga", 0.6667, 0.1667, 0.1634], ["Ga", 0.8333, 0.5, 0.1634], ["Ga", 0.0, 0.8333, 0.1634], ["Ga", 1.0, 0.3333, 0.1634], ["N", 0.0, 0.5, 0.1768], ["N", 0.1667, 0.8333, 0.1768], ["N", 0.0, 0.0, 0.1768], ["N", 0.1667, 0.3333, 0.1768], ["N", 0.3333, 0.6667, 0.1768], ["N", 0.3333, 0.1667, 0.1768], ["N", 0.5, 0.5, 0.1768], ["N", 0.6667, 0.8333, 0.1768], ["N", 0.5, 0.0, 0.1768], ["N", 0.6667, 0.3333, 0.1768], ["N", 0.8333, 0.6667, 0.1768], ["N", 0.8333, 0.1667, 0.1768], ["Ga", 0.0, 0.5, 0.2178], ["Ga", 0.1667, 0.8333, 0.2178], ["Ga", 0.0, 0.0, 0.2178], ["Ga", 0.1667, 0.3333, 0.2178], ["Ga", 0.3333, 0.6667, 0.2178], ["Ga", 0.3333, 0.1667, 0.2178], ["Ga", 0.5, 0.5, 0.2178], ["Ga", 0.6667, 0.8333, 0.2178], ["Ga", 0.5, 0.0, 0.2178], ["Ga", 0.6667, 0.3333, 0.2178], ["Ga", 0.8333, 0.6667, 0.2178], ["Ga", 0.8333, 0.1667, 0.2178], ["N", 0.1667, 0.6667, 0.2313], ["N", 0.3333, 1.0, 0.2313], ["N", 0.1667, 0.1667, 0.2313], ["N", 0.3333, 0.5, 0.2313], ["N", 0.5, 0.8333, 0.2313], ["N", 0.5, 0.3333, 0.2313], ["N", 0.6667, 0.6667, 0.2313], ["N", 0.8333, 1.0, 0.2313], ["N", 0.6667, 0.1667, 0.2313], ["N", 0.8333, 0.5, 0.2313], ["N", 0.0, 0.8333, 0.2313], ["N", 1.0, 0.3333, 0.2313], ["H", 0.3333, 1.0, 0.2526], ["H", 0.1667, 0.1667, 0.2526], ["H", 0.3333, 0.5, 0.2526], ["H", 0.5, 0.8333, 0.2526], ["H", 0.6667, 0.6667, 0.2526], ["H", 0.6667, 0.1667, 0.2526], ["H", 0.8333, 0.5, 0.2526], ["H", 0.0, 0.8333, 0.2526], ["H", 1.0, 0.3333, 0.2526], ["O", 0.0019, 0.7792, 0.7312], ["Ta", 0.0166, 0.1675, 0.6481], ["Ta", 0.6759, 0.5445, 0.9327], ["O", 0.717, 0.3344, 0.7741], ["Ta", 0.6329, 0.645, 0.6437], ["O", 0.525, 0.0282, 0.6308], ["O", 0.2458, 0.2797, 0.9079], ["O", 0.7792, 0.4621, 0.9192], ["O", 0.4092, 0.4643, 0.8592], ["O", 0.7508, 0.5465, 0.7383], ["O", 0.3184, 0.1192, 0.6278], ["Ta", 0.5138, 0.2139, 0.6511], ["O", 0.4834, 0.9797, 0.962], ["O", 0.2853, 0.5942, 0.7849], ["Ta", 0.9189, 0.0966, 0.7256], ["Si", 0.2052, 0.039, 0.8347], ["Ta", 0.6948, 0.9728, 0.8297], ["O", 0.1863, 0.4261, 0.6789], ["O", 0.8168, 0.6747, 0.6302], ["O", 0.7248, 0.6406, 0.8561], ["O", 0.4343, 0.5618, 0.6632], ["O", 0.4856, 0.9428, 0.7121], ["O", 0.9818, 0.5333, 0.732], ["O", 0.7037, 0.6896, 0.9084], ["O", 0.9369, 0.0693, 0.7693], ["Si", 0.765, 0.7654, 0.8777], ["O", 0.5258, 0.7291, 0.7126], ["O", 0.9567, 0.4485, 0.9612], ["O", 0.2137, 0.0006, 0.761], ["O", 0.1466, 0.4112, 0.7413], ["O", 0.8315, 0.9293, 0.8166], ["O", 0.7996, 0.9019, 0.7214], ["O", 0.9364, 0.1393, 0.6868], ["Ta", 0.4742, 0.6813, 0.7871], ["O", 0.1034, 0.0632, 0.8125], ["O", 0.5256, 0.4878, 0.6218], ["O", 0.7298, 0.1856, 0.912], ["O", 0.5344, 0.5705, 0.7658], ["O", 0.6409, 0.3187, 0.6244], ["O", 0.6235, 0.1807, 0.6762], ["Ta", 0.1339, 0.5701, 0.7569], ["O", 0.383, 0.7016, 0.9608], ["O", 0.8409, 0.0203, 0.9172], ["Si", 0.0801, 0.8402, 0.7613], ["Si", 0.2287, 0.9701, 0.6476], ["O", 0.1824, 0.9762, 0.9087], ["O", 0.5225, 0.8313, 0.7602], ["O", 0.2551, 0.161, 0.8577], ["Ta", 0.9979, 0.6835, 0.6547], ["O", 0.8301, 0.195, 0.7389], ["O", 0.5019, 0.3867, 0.9147], ["O", 0.9877, 0.0382, 0.9631], ["Ta", 0.831, 0.2629, 0.7758], ["O", 0.1116, 0.1653, 0.7267], ["O", 0.6678, 0.0678, 0.8604], ["O", 0.1307, 0.647, 0.671], ["Si", 0.8435, 0.0206, 0.9517], ["O", 0.872, 0.1749, 0.6285], ["O", 0.245, 0.2781, 0.7722], ["O", 0.2943, 0.8179, 0.9238], ["O", 0.5091, 0.489, 0.9603], ["Ta", 0.3278, 0.3691, 0.681], ["O", 0.708, 0.8807, 0.9631], ["Si", 0.6781, 0.815, 0.6985], ["Ta", 0.2697, 0.6022, 0.6592], ["O", 0.3323, 0.0674, 0.8138], ["O", 0.3594, 0.0197, 0.6693], ["O", 0.6353, 0.7891, 0.625], ["O", 0.7608, 0.1316, 0.8057], ["O", 0.8291, 0.1608, 0.9617], ["O", 0.3268, 0.1789, 0.9619], ["O", 0.656, 0.3065, 0.9642], ["Ta", 0.3877, 0.3162, 0.8786], ["O", 0.1573, 0.3141, 0.6266], ["O", 0.2115, 0.3622, 0.9631], ["O", 0.7914, 0.6357, 0.9624], ["O", 0.121, 0.8278, 0.9599], ["O", 0.3516, 0.382, 0.7201], ["O", 0.4872, 0.3465, 0.6707], ["Ta", 0.6889, 0.0115, 0.8974], ["O", 0.258, 0.596, 0.6213], ["O", 0.5385, 0.878, 0.9169], ["O", 0.1837, 0.8379, 0.6257], ["O", 0.1233, 0.7276, 0.7725], ["Si", 0.45, 0.8023, 0.7295], ["O", 0.4778, 0.2651, 0.7547], ["Ta", 0.5338, 0.9772, 0.6728], ["O", 0.9985, 0.419, 0.7836], ["Si", 0.958, 0.9797, 0.7937], ["O", 0.1397, 0.8954, 0.8529], ["O", 0.2845, 0.6936, 0.7316], ["O", 0.0818, 0.8829, 0.665], ["Si", 0.4247, 0.8411, 0.943], ["O", 0.4669, 0.3476, 0.8038], ["Si", 0.9016, 0.6159, 0.7218], ["Ta", 0.7972, 0.3269, 0.9414], ["O", 0.93, 0.8721, 0.8801], ["O", 0.8846, 0.6073, 0.6875], ["O", 0.9993, 0.016, 0.6278], ["Si", 0.1611, 0.8374, 0.9275], ["O", 0.4031, 0.7892, 0.6641], ["O", 0.9752, 0.5603, 0.6251], ["O", 0.7019, 0.8679, 0.869], ["O", 0.716, 0.5404, 0.8023], ["Si", 0.2164, 0.3158, 0.7411], ["Ta", 0.335, 0.1752, 0.7809], ["Ta", 0.6216, 0.4548, 0.7687], ["O", 0.9625, 0.8452, 0.7813], ["Si", 0.0734, 0.8703, 0.8845], ["O", 0.0441, 0.7329, 0.9034], ["Ta", 0.5822, 0.4941, 0.8331], ["Ta", 0.3324, 0.3256, 0.9431], ["O", 0.6766, 0.9322, 0.6773], ["O", 0.5259, 0.6211, 0.8194], ["O", 0.1948, 0.1931, 0.6699], ["O", 0.5315, 0.8494, 0.8138], ["O", 0.7057, 0.7076, 0.6809], ["O", 0.5525, 0.3444, 0.859]]}, "definitions": "The barrier for holes is the channel's valence edge less the insulator's, and that for electrons is the insulator's conduction edge less the channel's. By our own rule, the glass's valence edge passes over one filled level for every 20 anions, which in oxides usually puts it 0.2 to 0.7 eV under the highest, and with nitrogen can put it further. Its conduction edge passes over up to as many empty levels that are spread over fewer than ten atoms.", "run_times": ["r²SCAN and HSE06 on the channel's crystal (4 atoms): 11 s on 16 vCPUs (Intel Xeon).", "melt, quench and vibrations of the glass with PET-MAD, 6 runs (99 atoms): 1,942 to 2,043 s each on 4 vCPUs (AMD EPYC).", "r²SCAN relaxation of the glass in the DFT code, 6 runs (99 atoms): 217 to 488 s each on 16 vCPUs (AMD EPYC, Intel Xeon).", "levels of the glass in the DFT code, once with HSE06 and twice with dielectric-dependent PBE0, 6 runs (99 atoms): 219 to 528 s each on 16 vCPUs (AMD EPYC, Intel Xeon).", "melt and quench of the insulator on the channel with PET-MAD, 10 runs (286 atoms): 1,138 to 2,515 s each on 16 vCPUs (AMD EPYC).", "r²SCAN relaxation of the stack in the DFT code, 10 runs (376 atoms): 406 to 1,459 s each on 16 vCPUs (AMD EPYC, Intel Xeon)."]}